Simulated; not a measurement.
{"formula": "Ba6O5F", "space_group": "C2/m", "property": "orbital make-up of the electronic states", "method": {"name": "r²SCAN, with Löwdin's projections of the states", "program": "our DFT code", "known_error": "In our tests on 61 crystals, our DFT code and VASP agreed within 0.05 eV on a centre and 1 point on a share nine times in ten, but another choice of orbitals often changes a share by 10 to 60% of itself, and typically moves a centre by 0.1 eV, or by 0.3 for an early metal's d and 0.7 for a metal's p."}, "notes": ["Our DFT code projects the states on free atoms' orbitals, made orthogonal by Löwdin's method, and our own script averages over energy, so counts and shares are approximate.", "A shell's centre is the mean energy of the middle 80% of its filled states, over all its element's atoms, and its marks are the means around their 10% and 90% points. Its count includes its share of the bonds, so a formally empty shell has one too.", "What a shell has below the lowest energy that is counted, as in the 2s bands of N, O and F, is left out, so its count can be short.", "Energies are from the Fermi level, and states are counted down to −12 eV, or −17 for Ba 5p. A shell may have gaps between its marks, so its centre is a mean and needn't be a level. Weight in a distant band can pull a mark far out, and the centre too.", "Densities of states are of both spins, and are converged to about 5%, except beside narrow peaks and in dips. Those at the Fermi level are averaged over about 0.1 eV, so beside a steep edge they take in its tail.", "The rest of the states lies in shells that aren't named, such as most elements' outer s, or in no orbital, as between the atoms. Most metals' empty p shells aren't projected on, so their neighbours' counts and shares take in part of that weight.", "The empty d shell of Ba is projected on for the shares, and not for the counts.", "The d shell of Ba is wide enough to take in part of the neighbours' states, so its weight at the Fermi level can be too high.", "These states are calculated without spin–orbit coupling, which would split Ba 5p."], "values": {"filled_shells": {"Ba 5p": {"electrons_per_atom": 5.8, "centre_eV": -14.12, "lower_mark_eV": -14.7, "upper_mark_eV": -13.7}, "O 2p": {"electrons_per_atom": 5.3, "centre_eV": -3.96, "lower_mark_eV": -4.5, "upper_mark_eV": -3.4}, "F 2p": {"electrons_per_atom": 5.7, "centre_eV": -7.69, "lower_mark_eV": -7.7, "upper_mark_eV": -7.7}}, "states_at_the_fermi_level_per_eV_per_atom": 0.19, "mean_states_per_eV_per_atom_in_ranges_from_the_fermi_level": {"−1.5 to 0 eV": 0.056, "−0.3 to 0 eV": 0.16, "0 to 0.3 eV": 0.22, "0 to 1.5 eV": 0.37}, "shares_at_the_fermi_level_percent": {"Ba 5d": 95, "O 2p": 3, "the rest": 2}, "states_at_the_fermi_level_per_eV_per_atom_of_its_element": {"Ba 5d": 0.35, "O 2p": 0.012, "F 2p": 0.007}}, "structure": {"cell": {"a": 6.778, "b": 11.761, "c": 6.774, "beta": 109.51}, "sites": [["Ba", "4i", 0.2412, 0, 0.7593], ["Ba", "8j", 0.2433, 0.1723, 0.2468], ["O", "2a", 0, 0, 0], ["O", "4g", 0, 0.3309, 0], ["O", "4h", 0, 0.1661, 0.5], ["F", "2d", 0, 0.5, 0.5]], "relaxed_in": "r²SCAN", "starting_structure": "a calculated one from the Alexandria database"}, "ground_state": {"method": "r²SCAN", "program": "our DFT code", "energy_above_hull_meV_per_atom": 24, "magnetic_order": "none"}, "notes_on_the_results": {"notes": ["Within 1.5 eV of the Fermi level the density of states, per eV and atom and averaged over about 0.1 eV, is highest (0.74) at the upper end of that range. Unaveraged, it is under 0.002, as in a gap or a very light band, from about −3.09 to −0.69 eV.", "The remaining notes are on the crystal's structure and ground state.", "The ground state's Fermi level lies about 0.7 eV above a gap of about 2.4 eV, with 1 electron between them for every 12 atoms."]}, "run_times": {"this_property": ["Our DFT code, r²SCAN single point with density of states, 2 runs (12 atoms, 294 k-points, 1,584-point k-mesh for the density of states): 49 to 54 s each on 16 vCPUs (AMD EPYC).", "Of these, the runs added for the analysis of the shells (methods run: r²SCAN) used 14 vCPU-minutes.", "Of these, the runs added for the analysis of the Fermi level (methods run: r²SCAN) used 13 vCPU-minutes.", "A calculation may also rest on runs that weren't added for it."]}}